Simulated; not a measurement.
{"formula": "KPb2Cl5", "space_group": "P2_1/c", "property": "the elastic constants, and the bulk, shear and Young's moduli", "method": {"name": "small strains, starting from the crystal as relaxed in vdW-DF-cx", "program": "VASP 6.6.1", "run_in": "vdW-DF-cx", "as_run": ["VASP strained the relaxed crystal, in vdW-DF-cx."], "in_general": "The cell is strained slightly along each independent direction, its atoms are relaxed, and the elastic constants are read from the stresses, in the ground state's own method and magnetic order. The moduli are Hill's means for a dense polycrystal at 0 K. They say how a perfect crystal gives at first, and nothing of when it yields or breaks. Our DFT code, VASP or ABINIT gives the forces and stresses, and our own scripts fit the constants to them. Outside our DFT code they also relax the atoms, and they correct VASP's stress for its cutoff."}, "notes": ["VASP strained the relaxed crystal, in vdW-DF-cx."], "values": {"bulk_modulus_in_GPa": 26, "shear_modulus_in_GPa": 12, "Young's_modulus_in_GPa": 32}, "structure": {"cell": {"a": 8.829, "b": 7.862, "c": 12.416, "beta": 90.03}, "sites": [["K", "4e", 0.009, 0.0527, 0.3306], ["Pb", "4e", 0.2467, 0.5693, 0.4933], ["Pb", "4e", 0.505, 0.0166, 0.3241], ["Cl", "4e", 0.0415, 0.1786, 0.0838], ["Cl", "4e", 0.2657, 0.6891, 0.7217], ["Cl", "4e", 0.2745, 0.1575, 0.8119], ["Cl", "4e", 0.2765, 0.5402, 0.9986], ["Cl", "4e", 0.4573, 0.1674, 0.098]], "relaxed_in": "vdW-DF-cx", "starting_structure": "a measured one from the Crystallography Open Database"}, "notes_on_the_results": {"notes": ["Elastic constants in GPa (atoms relaxed under strains of about 1%, x along a and y in the plane of a and b): C₁₁ = 44.9, C₁₂ = 21.8, C₁₃ = 21.4, C₂₂ = 39.5, C₂₃ = 15.9, C₃₃ = 38.1, C₄₄ = 12.9, C₅₅ = 12.8, C₆₆ = 16.5, C₁₅ = 0.5, C₂₅ = −0.1, C₃₅ = 0.0, C₄₆ = 0.2.", "A polycrystal, by Hill's mean: bulk modulus 26.5 GPa, shear modulus 12.4 GPa, Young's modulus 32.2 GPa, Poisson's ratio 0.30."]}, "run_times": {"this_calculation": ["The learned potential PET-OMat, finite-difference Hessian to precondition DFT's relaxation, 9 runs (32 atoms): 15 to 21 s each on 4 vCPUs (AMD EPYC), summing to 2.7 min.", "VASP, vdW-DF-cx relaxation in a fixed cell for the elastic constants, 9 runs (32 atoms, 24 k-points): from 7.0 min (2 steps) to 22 min (3 steps) on 32 vCPUs, summing to 1.9 h.", "Together these used 62 vCPU-hours."]}}